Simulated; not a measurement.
{"formula": "RbOs2O6", "space_group": "Fd-3m", "property": "sound speeds, the Debye temperature, and rough estimates of the thermal conductivity", "method": {"name": "Christoffel's equation for sound, starting from the crystal as relaxed in PBEsol", "program": "dft", "run_in": "PBEsol", "by_quantity": ["Debye temperature, longitudinal speed of sound, transverse speed of sound: PBEsol, from the elastic constants"], "in_general": "The elastic constants, from strained cells in the ground state's own method, give the speeds and the Debye temperature. Cahill's model gives the conductivity of a glass, and Slack's formula a rough one for the crystal, with no scattering calculated and the anharmonicity guessed from Poisson's ratio. In our test on 51 measured crystals, with r²SCAN's elastic constants, Slack's was typically off by a factor of 2.6, either way. The ground state's own program gives the stresses. Our own scripts fit the elastic constants to them, and apply the published formulas."}, "values": {"longitudinal_sound_speed_of_a_polycrystal_in_km/s": 5.95, "shear_sound_speed_of_a_polycrystal_in_km/s": 3.46, "Debye_mean_of_the_sound_speeds_in_km/s": 3.83, "highest_sound_speed_in_any_direction_in_km/s": 6.14, "lowest_sound_speed_in_any_direction_in_km/s": 3.12, "acoustic_impedance_of_a_polycrystal_in_MRayl": 43.0, "Debye_temperature_from_the_elastic_constants_in_K": 469, "least_lattice_thermal_conductivity_at_300_K_by_Cahill's_model_in_W/(m_K)": 1.05, "lattice_thermal_conductivity_at_300_K_by_Slack's_formula_in_W/(m_K)": null}, "structure": {"origin_choice": 2, "cell": {"a": 10.107}, "sites": [["Rb", "8a", 0.125, 0.125, 0.125], ["Os", "16d", 0.5, 0.5, 0.5], ["O", "48f", 0.4352, 0.125, 0.125]], "relaxed_in": "PBEsol", "starting_structure": "a measured one from the Crystallography Open Database"}, "notes_on_the_results": {"notes": ["Sound, from the elastic constants by the DFT code's PBEsol: in a polycrystal 5.95 km/s lengthwise and 3.46 in shear, from a bulk modulus of 140 GPa, a shear modulus of 86.5 GPa and a density of 7.23 g/cm³. Its acoustic impedance is 43.0 MRayl.", "The three waves' speeds in km/s are 5.69, 3.71 and 3.71 along a. Over all directions they range from 3.12 to 6.14.", "Debye temperature: 469 K, from a mean speed of 3.83 km/s, which is over the single crystal's directions and weights the slowest waves most.", "Cahill's model gives 1.05 W/(m K) at 300 K for the conductivity that its lattice would have as a glass, which is roughly the least that it could have.", "In PBEsol it is a metal, whose electrons carry and scatter heat, so Slack's estimate is left out."]}, "run_times": {"this_calculation": ["PBEsol relaxation in a fixed cell for the elastic constants, 2 runs (18 atoms, 10×10×10 k-mesh, 6 steps): 2.8 to 4.6 min each on 16 vCPUs."]}}